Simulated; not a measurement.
{"formula": "Cd2Re2O7", "space_group": "I-4m2", "property": "relaxed structure and ground state", "method": {"name": "vdW-DF-cx", "program": "VASP 6.6.1", "in_general": "The crystal is relaxed with density functional theory in VASP, a plane-wave PAW code, using vdW-DF-cx, a nonlocal van der Waals functional, with spin. DFT starts from a learned potential's guess (PET-MAD or PET-OMat) where that lies near the starting structure, and from the starting structure too where the guess goes far. A few collinear magnetic orders are tried wherever a moment survives, and the relaxation keeps the starting symmetry unless such an order lowers it. All this is at 0 K, for perfectly ordered crystals, without zero-point energy, spin–orbit coupling or a Hubbard U. VASP gives the energies, forces and stresses, and our own optimiser moves the atoms and the cell, with the stress corrected for the finite cutoff."}, "structure": {"cell": {"a": 7.237, "c": 10.285}, "sites": [["Cd", "8i", 0.239, 0, 0.8632], ["Re", "8i", 0.2502, 0, 0.3753], ["O", "2a", 0, 0, 0], ["O", "2c", 0, 0.5, 0.25], ["O", "4e", 0, 0, 0.2928], ["O", "4f", 0, 0.5, 0.5816], ["O", "8g", 0.3199, 0.3199, 0], ["O", "8h", 0.2983, 0.7983, 0.25]], "relaxed_in": "vdW-DF-cx", "starting_structure": "a measured one from the Crystallography Open Database", "before_relaxation": {"space_group": "Fd-3m", "origin_choice": 2, "cell": {"a": 10.219}, "sites": [["Cd", "16c", 0, 0, 0], ["Re", "16d", 0.5, 0.5, 0.5], ["O", "8a", 0.125, 0.125, 0.125], ["O", "48f", 0.4411, 0.125, 0.125]]}}, "values": {"volume_Å3_per_atom": 12.24, "density_g_per_cm3": 8.75, "formation_energy_eV_per_atom": -1.442, "band_gap_eV": 0.0, "magnetic_order": "none"}, "measured": ["Measured at an unlisted temperature, in space group Fd-3m: a = 10.219 Å (Donohue et al., Inorganic Chemistry 4, 1152, 1965; COD 4344503). The relaxed volume is 0.9% larger. The relaxed crystal is less symmetric than the measured one: its cell's shape differs by strains of up to 0.3%, and its atoms are displaced by up to 0.24 Å."], "notes_on_the_results": {"notes": ["Relaxed Cd₂Re₂O₇: space group I-4m2, 22 atoms in the primitive cell, 12.24 Å³ per atom, 8.75 g/cm³", "The crystal began in space group Fd-3m with 22 atoms in the primitive cell, and lost some of that symmetry.", "Neighbours: Cd has 8 O (5 at 2.22 to 2.47 and 3 at 2.77 to 2.94 Å). Re has 6 O at 1.86 to 2.00 Å [ReO₆ octahedron, angles 83 to 96°]. O1 and O2 have 4 Cd at 2.22 to 2.23 Å. O3 and O6 have 2 Re at 1.98 to 2.00 Å (130 to 133° apart) and 2 Cd at 2.36 to 2.47 Å. O4 and O5 have 2 Re at 1.86 to 1.90 Å (145 to 152° apart) and 2 Cd at 2.77 to 2.94 Å. The shortest Cd–Cd distance is 3.46 Å, Cd–Re 3.51 Å and Re–Re 3.62 Å.", "Formation energy: −1.442 eV per atom, from hcp Cd (space group P6_3/mmc), hcp Re (space group P6_3/mmc) and O₂ molecules.", "Magnetism: no moments. This structure was reached by a start whose moments died as it relaxed, and no other start with spin was tried on it.", "This is the lowest state found from 15 collinear starts. On the structure relaxed from parallel spins, rougher runs with fewer k-points give the states these energies in meV per Re, by the share of Re–Re pairs that are opposed: parallel (0.3 μB on Re), 0; 1/3 at 3.62 Å and 2/3 at 6.28 Å (0.4 μB on Re), +0.2; half at 3.62 Å and half at 6.28 Å (0.3 μB on Re), +4.9; 2/3 at 3.62 Å and 2/3 at 6.28 Å (0.3 μB on Re), +6.7. With each relaxed and with the full k-points, this state lies 129 meV per Re below parallel spins. Parallel spins relaxed to another structure, so that difference includes the change of structure. The list leaves out further states, from +8.4 up.", "Band gap (vdW-DF-cx): none, as the valence and conduction bands overlap, by at least 0.31 eV. The density of states at the Fermi level, averaged over about 0.1 eV, is 0.21 per eV per atom."]}, "run_times": {"this_calculation": ["VASP, vdW-DF-cx single point, 21 runs: from 53 s (22 atoms, 4×4×4 k-mesh, light settings) to 12 min (44 atoms, 32 k-points, spin-polarised, light settings) on 32 vCPUs, summing to 86 min.", "The learned potential PET-OMat, finite-difference Hessian to precondition DFT's relaxation, 4 runs: from 8 s (22 atoms) to 13 s (44 atoms) on 4 vCPUs, summing to 41 s.", "VASP, vdW-DF-cx relaxation, 4 runs: from 3.1 min (22 atoms, 4×4×4 k-mesh, 3 steps) to 90 min (44 atoms, 36 k-points, spin-polarised, 11 steps) on 32 vCPUs (AMD EPYC), summing to 3.0 h.", "VASP, vdW-DF-cx single point with band energies (22 atoms, 200 k-points, bands at 231 k-points): 15 min on 32 vCPUs (Intel Xeon).", "Together these used 150 vCPU-hours."]}}